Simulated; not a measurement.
{"property": "formation energy and charge levels of a defect in a 2D semiconductor or insulator", "host": "monolayer SnS₂ (1T)", "formula": "SnS2", "defect": "a vacancy on a site of S beside a vacancy on a site of S across the layer", "symbol": "v_S–v_S(across)", "series": ["Atoms on a site of S, beside a vacancy on a site of S across the layer, in monolayer SnS₂, with what is put in changing", "Monolayers with a vacancy on the site of an anion beside a vacancy on the site of an anion across the layer, with the host changing"], "method": "Plane-wave PAW DFT in our DFT code, on a free-standing monolayer that repeats only in its plane, with no symmetry and no vibrations. r²SCAN+rVV10 made 66 rough relaxations in a cell of 36 sites at one k-point, from different sites, remade bonds, random moves and net spins, and from the lowest neutral shapes among 120 relaxations in the learned potential PET-MAD and in another. r²SCAN+rVV10 relaxed the lowest few at each charge in the main cell of 108 sites at Γ, and HSE06, which has no dispersion here, relaxed the lowest few of those, and each charge's shape at the next. r²SCAN+rVV10 also tried HSE06's lowest. rev-vdW-DF2 relaxed only r²SCAN+rVV10's lowest, or failing that HSE06's. Each of these three functionals has its own lattice, which is held. Forces were brought under 0.025 eV/Å. The charges from −2 to +2 were tried. The screened hybrid is a single point on HSE06's structure. It is r²SCAN with a share of exact exchange that follows the sheet's calculated screening, from 13% at short range to 100% at long range. Spin–orbit coupling is only in the values that name it, which are single points with any moment along the normal. Each listed charge's lowest state in the main cell was tested by our DFT code's search for lower electronic states. A charged cell is corrected to a lone defect by our own form of the dielectric-slab correction (after Komsa and others, Phys. Rev. X 4, 031044), with r²SCAN+rVV10's static polarisabilities and the far atoms' potentials.", "lab_check_and_known_error": "This kind missed its lab check for levels, sites and ionisation energies, and passed it for the type of doping. The levels were measured by tunnelling in Mo and W dichalcogenides on substrates, while these sheets are free, and are themselves uncertain by 0.1 to 0.35 eV. With spin–orbit shifts added, HSE06's one-electron levels missed 21 measured depths by 0.30 eV on average (14% of the gap, against a mark of 10%), mostly by being shallower, and ordered 87% of clearly different pairs rightly. Its charge transition levels missed 12 by 0.29 eV (15%), the screened hybrid's by 0.27 (14%), and both ordered only 55% rightly. HSE06 had the measured type of doping in 24 of 26 cases, and the site, shape or spin in 10 of 14, some of them measured on thicker crystals, and two hosts' ionisation energies missed by 3% on average. Before doubtful measurements were set aside those were 25 of 29, 10 of 15 and, for three hosts, 6%. No formation energy was checked against a measurement. In r²SCAN+rVV10, and mostly in Mo and W dichalcogenides, a cell about twice as large moved formation energies and levels by 0.02 eV on average (under 1% of the mean energy or gap), though a shallow carrier's can move by 0.2. In that functional VASP repeated 49 formation energies to 0.02 eV on average (0.7% of their mean size), and 99 levels to under 0.01 eV (0.3% of the gap). In 59 cases from across this kind, a search with three times the starts found an HSE06 state that was over 0.1 eV lower (4% of a typical gap) at 10 of 195 charges, by up to 0.85 eV, though at none in a Mo or W dichalcogenide.", "definitions": "A defect counts as named while its guests stay near their sites and no other atom leaves its own by most of a bond. Other defects of the same atoms, such as swaps, weren't searched in full. Charge transition levels are thermodynamic, between the lowest shapes and spins found at each charge, and include the weakly screened energy of charging a sheet in vacuum. Of the band gaps, only the screened hybrid's and G₀W₀'s have that energy too, so a level just beyond another method's edge (a negative depth) can be inside a free sheet's gap. The screened hybrid's depths can be a few tenths of an eV too large, as its gap is mostly wider than G₀W₀'s and lacks spin–orbit coupling. A substrate or a dielectric would narrow the gap, and make donors and acceptors shallower. A carrier spreads over the cell if its mean weight on the outer half of the atoms is over 60% of that on all. A charge that is only such a carrier isn't counted, and a method that doesn't hold a charge has no value for its levels. A defect that is positive at mid-gap acts as a donor, and one that is negative as an acceptor, while a neutral one may still be a deep trap. There two charges are given where a level lies within 0.1 eV, and a neutral defect's spread carrier counts as given up. The screening length is 2π times the in-plane polarisability. One-electron levels are Kohn–Sham eigenvalues above that method's valence band, aligned by the far atoms with no charge correction. They're among the ten bands on either side of the last filled one, less those that spread over the cell. Without spin or spin–orbit coupling each holds two electrons. HSE06's solid reservoirs have r²SCAN+rVV10's cells, which are scaled to its own minimum unless they hold layers, chains or molecules. In a limit that is rich in one of the host's elements, the monolayer sets the other's, and no further compound is considered. A method in which the monolayer is unstable against its elements has no such limits. Heights count from the bent sheet, and nearest atoms are in Å from the defect's middle, with z along the normal. Moments are Hirshfeld's. A small v is a vacancy.", "notes": ["In the screened hybrid the charge -2 is stable over less than 0.15 eV, which is within the method's error."], "host_values": {"lattice_constants_Å": {"HSE06": [3.66], "r²SCAN+rVV10": [3.655], "rev-vdW-DF2": [3.683]}, "bonds_in_HSE06_Å": {"Sn–S": [2.56]}, "band_gap_eV": {"HSE06": 2.52, "screened hybrid": 3.58, "r²SCAN+rVV10": 1.95, "rev-vdW-DF2": 1.48, "r²SCAN+rVV10 with spin–orbit coupling": 1.96, "G₀W₀ from r²SCAN, on HSE06's structure": 3.38}, "valence_band_from_the_vacuum_eV": {"HSE06": -7.44, "screened hybrid": -8.03, "r²SCAN+rVV10": -7.11, "rev-vdW-DF2": -6.95, "r²SCAN+rVV10 with spin–orbit coupling": -7.11}, "static_screening_length_in_r²SCAN+rVV10_Å": 46.2, "carriers_trapped_by_the_perfect_sheet": {"about": "In the same cells and methods, the sheet with no defect was searched for a pair of holes or of electrons that traps itself, from joined atoms and broken bonds, and in HSE06 for a single carrier, from a few distortions. A positive depth means that they are lower trapped than in the band, and a negative one that the state is metastable. No barrier to trapping was calculated, and none of this was checked against a measurement.", "states": [{"carriers": "two holes", "structure_in_HSE06": "Of the host's atoms, these have drawn together: S–S from 3.66 to 2.11 Å. Of the host's atoms, these have drawn apart: S–Sn from 2.56 to 3.73 Å and S–Sn from 2.56 to 3.74 Å. The sheet bends by 0.2 Å across the cell.", "transition": "(+2/0)", "above_the_valence_band_eV": {"HSE06": 0.08, "screened hybrid": 0.51, "r²SCAN+rVV10": -0.37}}]}, "formation_energy_eV_per_formula_unit": {"HSE06": -1.36, "r²SCAN+rVV10": -1.38, "rev-vdW-DF2": -1.11}}, "formation_energy_when_neutral_eV": {"caution": "Some of these results are doubtful; see the notes after them.", "from α-S": {"HSE06": 2.42, "r²SCAN+rVV10": 2.85, "rev-vdW-DF2": 1.99}, "Sn-rich": {"HSE06": 1.06, "r²SCAN+rVV10": 1.47, "rev-vdW-DF2": 0.88}, "S-rich": {"HSE06": 2.42, "r²SCAN+rVV10": 2.85, "rev-vdW-DF2": 1.99}, "notes_on_the_results": {"caution": ["The defect bends or strains the whole cell, so its energies depend on the cell's size, and a substrate would change them."]}}, "energy_to_part_it_into_its_two_neutral_defects_eV": {"HSE06": 1.36, "r²SCAN+rVV10": 1.35, "rev-vdW-DF2": 1.17}, "charge_with_the_Fermi_level_at_mid_gap": {"HSE06": "+1 or 0", "screened hybrid": "+1 or 0", "r²SCAN+rVV10": "+1 or 0", "rev-vdW-DF2": "0"}, "charges_stable_within_the_gap": {"HSE06": [2, 1, 0], "screened hybrid": [2, 1, 0, -1, -2]}, "charge_transition_levels": [{"transition": "(+2/+1)", "from_the_vacuum_eV": {"HSE06": -6.77, "screened hybrid": -6.86, "r²SCAN+rVV10": -6.78, "rev-vdW-DF2": -6.92, "r²SCAN+rVV10 with spin–orbit coupling": -6.77}, "above_the_valence_band_eV": {"HSE06": 0.67, "screened hybrid": 1.16, "r²SCAN+rVV10": 0.33, "rev-vdW-DF2": 0.03, "r²SCAN+rVV10 with spin–orbit coupling": 0.34}, "below_the_conduction_band_eV": {"HSE06": 1.85, "screened hybrid": 2.42, "r²SCAN+rVV10": 1.62, "rev-vdW-DF2": 1.46, "r²SCAN+rVV10 with spin–orbit coupling": 1.62}}, {"transition": "(+1/0)", "from_the_vacuum_eV": {"HSE06": -6.22, "screened hybrid": -6.24, "r²SCAN+rVV10": -6.15, "rev-vdW-DF2": -6.34, "r²SCAN+rVV10 with spin–orbit coupling": -6.15}, "above_the_valence_band_eV": {"HSE06": 1.22, "screened hybrid": 1.79, "r²SCAN+rVV10": 0.96, "rev-vdW-DF2": 0.61, "r²SCAN+rVV10 with spin–orbit coupling": 0.96}, "below_the_conduction_band_eV": {"HSE06": 1.3, "screened hybrid": 1.8, "r²SCAN+rVV10": 0.99, "rev-vdW-DF2": 0.88, "r²SCAN+rVV10 with spin–orbit coupling": 0.99}}, {"transition": "(0/-1)", "from_the_vacuum_eV": {"HSE06": -4.71, "screened hybrid": -4.8, "r²SCAN+rVV10": -4.81, "r²SCAN+rVV10 with spin–orbit coupling": -4.81}, "above_the_valence_band_eV": {"HSE06": 2.73, "screened hybrid": 3.23, "r²SCAN+rVV10": 2.3, "r²SCAN+rVV10 with spin–orbit coupling": 2.3}, "below_the_conduction_band_eV": {"HSE06": -0.21, "screened hybrid": 0.36, "r²SCAN+rVV10": -0.35, "r²SCAN+rVV10 with spin–orbit coupling": -0.35}}, {"transition": "(-1/-2)", "from_the_vacuum_eV": {"HSE06": -4.47, "screened hybrid": -4.48, "r²SCAN+rVV10": -4.43, "r²SCAN+rVV10 with spin–orbit coupling": -4.43}, "above_the_valence_band_eV": {"HSE06": 2.97, "screened hybrid": 3.55, "r²SCAN+rVV10": 2.68, "r²SCAN+rVV10 with spin–orbit coupling": 2.68}, "below_the_conduction_band_eV": {"HSE06": -0.45, "screened hybrid": 0.04, "r²SCAN+rVV10": -0.73, "r²SCAN+rVV10 with spin–orbit coupling": -0.73}}], "agreement_of_the_methods": "HSE06, r²SCAN+rVV10 and rev-vdW-DF2 agree on the sign of the formation energy from the elements, and span 0.86 eV, or 30% of the largest. HSE06, screened hybrid, r²SCAN+rVV10 and rev-vdW-DF2 agree on its charge at mid-gap, though a level lies close to there. From the vacuum, the 4 functionals' (+2/+1) levels span 0.15 eV, or 6% of HSE06's gap. From the vacuum, the 4 functionals' (+1/0) levels span 0.19 eV, or 8% of HSE06's gap. From the vacuum, the 3 functionals' (0/-1) levels span 0.10 eV, or 4% of HSE06's gap. From the vacuum, the 3 functionals' (-1/-2) levels span 0.05 eV, or 2% of HSE06's gap.", "states": [{"charge": 2, "method": "HSE06", "net_spin_μB": 0, "structure": "A site of S is empty, and around it Sn–Sn is 3.40 and 3.91 (×2) Å, against 3.66 Å in the perfect sheet. A site of S is empty, and around it Sn–Sn is 3.40 and 3.91 (×2) Å, against 3.66 Å in the perfect sheet. The two sites are 3.58 Å apart. The sheet bends by 0.3 Å across the cell.", "one_electron_levels_in_the_gap_eV": {"HSE06": ["0.10: filled, 74% on S, 26% on Sn", "1.96: empty, 59% on S, 41% on Sn"], "r²SCAN+rVV10 with spin–orbit coupling": ["0.01 (×2): filled", "1.44 (×2): empty", "1.83 (×2): empty"]}, "charge_correction_eV": 2.38, "nearest_atoms": ["Sn 0.85 1.47 0.00", "Sn -0.85 -1.47 0.00", "Sn -3.02 1.74 -0.49", "Sn 3.02 -1.75 0.49", "S 2.66 2.45 -1.41", "S 0.79 3.53 1.42", "S -2.66 -2.45 1.42", "S -0.79 -3.53 -1.42", "S -0.93 2.56 -1.56", "S 2.69 0.47 1.56", "S 0.93 -2.57 1.56", "S -2.69 -0.48 -1.56", "S 4.52 -0.64 -1.23", "S -2.81 3.59 1.23", "S -4.52 0.64 1.23", "S 2.81 -3.59 -1.23"]}, {"charge": 1, "method": "HSE06", "net_spin_μB": 1, "structure": "A site of S is empty, and around it Sn–Sn is 3.50 and 3.93 (×2) Å, against 3.66 Å in the perfect sheet. A site of S is empty, and around it Sn–Sn is 3.50 and 3.93 (×2) Å, against 3.66 Å in the perfect sheet. The two sites are 3.58 Å apart. The sheet bends by 0.4 Å across the cell.", "largest_moments_μB": ["Sn 0.18", "Sn 0.18", "S 0.09", "S 0.09", "S 0.09", "S 0.09"], "one_electron_levels_in_the_gap_eV": {"HSE06": ["0.01: up, filled, 80% on S, 20% on Sn", "1.23: up, filled, 60% on S, 40% on Sn", "0.34: down, filled, 71% on S, 29% on Sn", "1.94: down, empty, 59% on S, 41% on Sn"], "r²SCAN+rVV10 with spin–orbit coupling": ["0.01: filled", "0.21: filled", "1.11: filled", "1.52: empty"]}, "charge_correction_eV": 0.61, "nearest_atoms": ["Sn 0.87 1.52 0.01", "Sn -0.87 -1.52 0.00", "Sn -3.00 1.73 -0.61", "Sn 3.00 -1.73 0.62", "S 2.75 2.51 -1.37", "S -2.75 -2.51 1.38", "S 0.80 3.64 1.39", "S -0.80 -3.64 -1.38", "S 4.50 -0.64 -1.15", "S -2.80 3.58 1.16", "S 2.80 -3.58 -1.15", "S -4.50 0.64 1.15", "S -0.96 2.65 -1.67", "S 0.96 -2.66 1.68", "S -2.78 -0.49 -1.67", "S 2.78 0.49 1.68"]}, {"charge": 0, "method": "HSE06", "net_spin_μB": 0, "structure": "A site of S is empty, and around it Sn–Sn is 3.60, 3.93 and 3.97 Å, against 3.66 Å in the perfect sheet. A site of S is empty, and around it Sn–Sn is 3.60, 3.93 and 3.97 Å, against 3.66 Å in the perfect sheet. The two sites are 3.58 Å apart. The sheet bends by 0.6 Å across the cell.", "one_electron_levels_in_the_gap_eV": {"HSE06": ["0.22: filled, 76% on S, 24% on Sn", "1.04: filled, 60% on S, 40% on Sn"], "r²SCAN+rVV10 with spin–orbit coupling": ["0.22 (×2): filled", "0.97 (×2): filled"]}, "nearest_atoms": ["Sn -0.78 -1.52 -0.57", "Sn 0.78 1.52 0.57", "Sn -2.98 1.73 -0.70", "Sn 2.98 -1.73 0.70", "S 2.62 2.46 -1.03", "S -2.62 -2.46 1.03", "S 4.45 -0.61 -1.03", "S -4.45 0.61 1.03", "S 2.84 -3.58 -1.18", "S -2.84 3.58 1.18", "S -0.91 2.67 -1.56", "S 0.91 -2.67 1.56", "S 0.79 3.87 1.64", "S -0.79 -3.87 -1.64", "S -2.92 -0.42 -1.96", "S 2.92 0.42 1.96"]}, {"charge": -1, "method": "HSE06", "net_spin_μB": 1, "structure": "A site of S is empty, and around it Sn–Sn is 3.59, 4.00 and 4.05 Å, against 3.66 Å in the perfect sheet. A site of S is empty, and around it Sn–Sn is 3.58 (×2) and 3.65 Å, against 3.66 Å in the perfect sheet. The two sites are 3.58 Å apart. Of the host's atoms, these have drawn apart: S–Sn from 2.56 to 3.07 Å. The sheet bends by 0.5 Å across the cell.", "largest_moments_μB": ["Sn 0.29", "S 0.16", "S 0.15", "S 0.13", "S 0.09"], "one_electron_levels_in_the_gap_eV": {"HSE06": ["0.29: up, filled, 77% on S, 23% on Sn", "1.19: up, filled, 60% on S, 40% on Sn", "1.69: up, filled, 63% on S, 37% on Sn", "0.20: down, filled, 92% on S, 8% on Sn", "0.34: down, filled, 76% on S, 24% on Sn", "1.24: down, filled, 61% on S, 39% on Sn"], "r²SCAN+rVV10 with spin–orbit coupling": ["0.08: filled", "0.16: filled", "0.30: filled", "0.33: filled", "1.09: filled", "1.14: filled", "1.60: filled"]}, "charge_correction_eV": 0.58, "nearest_atoms": ["Sn 0.88 1.51 0.64", "Sn -0.73 -1.58 -0.22", "Sn 2.78 -1.61 0.45", "Sn -2.95 1.71 -0.66", "S 2.63 2.48 -1.06", "S -4.45 0.61 1.10", "S -2.72 -2.53 1.19", "S -2.82 3.58 1.22", "S -0.91 2.67 -1.56", "S 2.78 -3.71 -1.30", "S 4.60 -0.50 -1.19", "S -0.82 -3.82 -1.53", "S 0.82 3.89 1.65", "S 0.86 -2.82 1.68", "S -2.89 -0.45 -1.86", "S 2.99 0.53 1.97"], "next_states_found": [{"higher_by_eV": {"HSE06": 0.28}, "net_spin_μB": 1, "structure": "One Sn lies 1.43 Å from the sheet's middle plane, in a hollow, with 3 S at 2.56 (×2) and 2.78 Å. A site of Sn is empty, and around it S–S is 3.48, 3.54, 3.69, 3.79 and 3.88 Å, against 3.59 and 3.66 Å in the perfect sheet. A site of S is empty, and around it Sn–Sn is 3.47 Å, against 3.66 Å in the perfect sheet. A site of S is empty, and around it Sn–Sn is 3.88 Å, against 3.66 Å in the perfect sheet. The sheet bends by 0.2 Å across the cell."}]}, {"charge": -2, "method": "HSE06", "net_spin_μB": 0, "structure": "A site of S is empty, and around it Sn–Sn is 3.58, 4.06 and 4.10 Å, against 3.66 Å in the perfect sheet. A site of S is empty, and around it Sn–Sn is 3.39, 3.41 and 3.58 Å, against 3.66 Å in the perfect sheet. The two sites are 3.58 Å apart. Of the host's atoms, these have drawn apart: S–Sn from 2.56 to 3.15 Å and S–Sn from 2.56 to 3.17 Å. The sheet bends by 0.3 Å across the cell.", "one_electron_levels_in_the_gap_eV": {"HSE06": ["0.13: filled, 92% on S, 8% on Sn", "0.31: filled, 93% on S, 7% on Sn", "0.39: filled, 75% on S, 25% on Sn", "1.38: filled, 65% on S, 35% on Sn", "1.46: filled, 60% on S, 40% on Sn"], "r²SCAN+rVV10 with spin–orbit coupling": ["0.13 (×2): filled", "0.31 (×2): filled", "0.40 (×2): filled", "1.32 (×2): filled", "1.39 (×2): filled"]}, "charge_correction_eV": 2.35, "nearest_atoms": ["Sn -0.78 -1.61 0.52", "Sn 1.01 1.48 0.38", "Sn 2.61 -1.51 0.15", "Sn -2.92 1.69 -0.64", "S -2.77 3.55 1.18", "S -0.85 -3.62 -1.19", "S -4.47 0.63 1.20", "S 2.75 2.57 -1.26", "S -2.81 -0.52 -1.65", "S 0.85 3.85 1.48", "S -0.99 2.72 -1.71", "S 4.69 -0.42 -1.36", "S 2.71 -3.87 -1.34", "S -2.94 -2.68 1.56", "S 3.01 0.68 1.88"], "next_states_found": [{"higher_by_eV": {"HSE06": 0.26}, "net_spin_μB": 0, "structure": "One Sn lies 1.52 Å along the normal and 0.52 Å sideways from a site of Sn, with 3 S at 2.51, 2.59 and 2.80 Å. From it, that site's other neighbours are 1 S at 4.09 Å. A site of S is empty, and around it Sn–Sn is 3.93 Å, against 3.66 Å in the perfect sheet. A site of S is empty, and around it Sn–Sn is 3.29 Å, against 3.66 Å in the perfect sheet. Of the host's atoms, these have drawn apart: S–Sn from 2.56 to 3.12 Å."}]}], "lowest_neutral_shapes_of_the_search": [{"method": "r²SCAN+rVV10, roughly, in the small cell", "above_the_lowest_eV": 0.0, "net_spin_μB": 0, "structure": "A site of S is empty, and around it Sn–Sn is 3.53, 3.80 and 3.92 Å, against 3.66 Å in the perfect sheet. A site of S is empty, and around it Sn–Sn is 3.53, 3.80 and 3.91 Å, against 3.66 Å in the perfect sheet. The two sites are 3.62 Å apart. The sheet bends by 0.3 Å across the cell."}, {"method": "r²SCAN+rVV10, roughly, in the small cell", "above_the_lowest_eV": 0.21, "net_spin_μB": 0, "structure": "One Sn lies 0.19 Å inwards and 1.39 Å sideways from a site of S, with 3 S at 2.58, 2.60 and 2.73 Å. From it, that site's other neighbours are 2 Sn at 3.40 and 3.58 Å. A site of Sn is empty, and around it S–S is 3.50, 3.55, 3.68, 3.70 and 3.86 Å, against 3.61 and 3.66 Å in the perfect sheet. A site of S is empty, and around it Sn–Sn is 3.74 Å, against 3.66 Å in the perfect sheet. The sheet bends by 0.2 Å across the cell."}], "run_times": ["r²SCAN+rVV10 single point in our DFT code (36 atoms): 12 s on 4 vCPUs (AMD EPYC).", "r²SCAN+rVV10 rough relaxations of the search, up to eight in turn, in our DFT code, 13 runs (34 atoms): 44 to 500 s each on 4 vCPUs (AMD EPYC, Intel Xeon).", "relaxations with a learned potential, and not DFT (34 atoms): 4 s on one shared H100.", "relaxations with the learned potential PET-MAD, and not DFT (34 atoms): 47 s on 16 vCPUs (Intel Xeon).", "r²SCAN+rVV10 single point in our DFT code, 7 runs (106 to 108 atoms): 27 to 99 s each on 16 vCPUs (AMD EPYC, Intel Xeon).", "r²SCAN+rVV10 relaxation in our DFT code, 11 runs (106 atoms): 67 to 309 s each on 16 vCPUs (AMD EPYC, Intel Xeon).", "HSE06 single point in our DFT code (108 atoms): 14 s on one H100.", "HSE06 relaxation in our DFT code, 6 runs (106 atoms): 12 to 23 s each on one H200.", "HSE06 relaxation in our DFT code, 8 runs (106 atoms): 130 to 722 s each on 16 vCPUs (AMD EPYC, AMD EPYC 9755, Intel Xeon).", "HSE06 search for a lower electronic state in our DFT code, 4 runs (106 atoms): 24 to 30 s each on one H200.", "r²SCAN+rVV10 search for a lower electronic state in our DFT code, 5 runs (106 atoms): 93 to 214 s each on 16 vCPUs (AMD EPYC).", "screened hybrid single point in our DFT code (108 atoms): 26 s on one H200.", "screened hybrid single point with a search for a lower electronic state in our DFT code, 4 runs (106 atoms): 33 to 71 s each on one H200.", "rev-vdW-DF2 single point in our DFT code (108 atoms): 23 s on 16 vCPUs (AMD EPYC).", "rev-vdW-DF2 relaxation with a search for a lower electronic state in our DFT code, 5 runs (106 atoms): 80 to 336 s each on 16 vCPUs (AMD EPYC).", "r²SCAN+rVV10 spin–orbit single point in our DFT code (108 atoms): 13 s on one H200.", "r²SCAN+rVV10 spin–orbit single point with a search for a lower electronic state in our DFT code, 4 runs (106 atoms): 10 to 23 s each on one H200.", "HSE06 search for a lower electronic state in our DFT code (106 atoms): 1,626 s on 16 vCPUs (Intel Xeon).", "screened hybrid single point with a search for a lower electronic state in our DFT code (106 atoms): 910 s on 16 vCPUs (AMD EPYC).", "r²SCAN+rVV10 spin–orbit single point with a search for a lower electronic state in our DFT code (106 atoms): 68 s on 32 vCPUs (AMD EPYC)."]}